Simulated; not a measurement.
{"property": "adsorption energy", "adsorbate": "Hf(NEtMe)4", "adsorbate_name": "tetrakis(ethylmethylamido)hafnium", "adsorbate_formula": "C12H32HfN4", "surface": "bare Ru(0001)", "series": ["Adsorption of compounds of Hf on bare Ru(0001), changing the ligands", "Adsorption of Hf(NEtMe)4 on the close-packed faces of bare metals, changing the metal", "Adsorption of Hf(NEtMe)4 on the metals, nitrides and oxides that meet in selective deposition, changing the surface", "Adsorption of Hf(NEtMe)4 on Ru(0001), changing how the surface is ended"], "definition": "The energy of the slab with one adsorbate, less those of the relaxed clean slab and the free adsorbate, so that a negative one means binding. It has no zero-point, thermal or spin–orbit term.", "method": "Plane-wave PAW DFT, with a dipole correction and Gaussian smearing of 0.2 eV, extrapolated to none. r²SCAN+rVV10 relaxed the slabs at a cutoff of 570 eV with a shifted 2×2 mesh, and their energies are single points with a shifted 3×3 mesh. rev-vdW-DF2 and vdW-DF2 each relaxed the lowest structure and its references again, with no search of its own (so a looser form may be lower in it) and with the slab scaled to its own lattice, at 510 eV (570 for vdW-DF2). The free adsorbate is in a box, at Γ with 0.01 eV of smearing, relaxed from a conformer that the learned potential OrbMol chose. The DFT code's cutoffs are the middle of a smooth edge, and its single points have its search for lower electronic states. The slab's runs have no spin.", "slab": "The slab was cut from the bulk crystal, with 4 atomic layers. The lowest 2 are held at the bulk's places. Its pattern was then repeated in a wider cell. Its cell has 100 Ru, and one adsorbate on one side, which is 0.63 per nm².", "search": "The learned potential PET-MAD with D3 and another learned potential proposed poses from 240 starts and 48 further moves. DFT took a few steps in 6 trials, and went on to relax 2. The search was for the whole molecule, and didn't look for its reactions, whose products may lie much lower. Starts were put in contact, so a barrier may lie between the gas and a structure here.", "known_errors": "Against 16 measured energies of NH₃ and small organic molecules on Cu, Ag, Au and Pt, r²SCAN+rVV10 failed our check. It missed them by 0.22 eV on average (31% of their mean), always binding too strongly, and changes between like cases by 0.22 eV (42%). The other methods' errors in the energies were 11% in rev-vdW-DF2, 34% in vdW-DF2 and 55% in RPBE (4 cases). None of those adsorbates had Hf. Against the RPA on its own structures, on Cu, Ru, Mo and TiN, r²SCAN+rVV10 bound molecules more strongly by 0.42 eV on average (44%, in 38 cases), and atoms and radicals by 0.45 eV (12%, in 17). rev-vdW-DF2 did so by 21% and 13%. In 70 random cases, two searches that were at least as thorough as this one differed by over 0.05 eV in five (by up to 1.2 eV, or about 50%), and in a sixth only one of them found a minimum with the molecule whole. So a lower structure is missed in a few per cent or more. In 25 cases, 1.3 to 2 times the area moved the energy by 0.02 eV on average (1%), and 0.19 at most. On ten metallic faces two more held layers moved CO's and O's energies by 0.06 eV on average (2%), and by 0.13 at most.", "adsorption_energy_eV": {"r²SCAN+rVV10": -4.03, "rev-vdW-DF2": -3.34, "vdW-DF2": -1.63}, "agreement": "The 3 functionals agree on the sign. They span 2.40 eV, or 60% of r²SCAN+rVV10's value.", "log10_of_the_desorption_rate_per_s": {"about": "Only an estimate, which takes the binding energy for the barrier. Its prefactor of 1e16 per second is assumed, and could be off by two or three powers of ten. Each 0.1 eV of error in the energy is about another, and r²SCAN+rVV10 mostly binds too strongly, so the true rate is probably higher, and may lie outside the range. A reaction may come first.", "150 °C": {"r²SCAN+rVV10": -32, "range_over_the_functionals": [-32, -3]}, "300 °C": {"r²SCAN+rVV10": -19, "range_over_the_functionals": [-19, 2]}}, "in_r²SCAN+rVV10": {"geometry": {"about": "A bond here is a distance within 0.4 Å of the sum of two covalent radii, or 0.3 Å with H.", "binding": "Its Hf is bonded to 2 Ru of the surface; 3 of its N are each bonded to 1 Ru of the surface; 1 of its H is bonded to 1 Ru of the surface.", "bonds_to_the_surface": {"adsorbate Hf (which had bonds to 4 N) to surface Ru": {"ang": [2.83, 2.89], "bond_index_ICOBI": [0.38, 0.28]}, "adsorbate N (which had bonds to 2 C and 1 Hf) to surface Ru": {"ang": [2.22, 2.23, 2.25], "bond_index_ICOBI": [0.36, 0.36, 0.34]}, "adsorbate H (which had bonds to 1 C) to surface Ru": {"ang": [2.07], "bond_index_ICOBI": [0.06]}}, "height_of_its_lowest_N_over_the_outermost_Ru_ang": 2.28, "its_most_changed_bonds_free_and_adsorbed_ang": {"Hf–N": [[2.038, 2.168], [2.047, 2.164], [2.05, 2.159], [2.032, 2.087]], "C–H": [[1.103, 1.133], [1.103, 1.126], [1.102, 1.12], [1.101, 1.119]], "C–N": [[1.45, 1.475], [1.452, 1.476], [1.451, 1.469], [1.451, 1.465]]}, "largest_move_in_the_slab_but_for_H_ang": {"Ru": 0.21}, "shortest_distance_to_its_periodic_images_ang": 4.74}, "parts_of_the_energy_eV": {"straining_the_slab": 0.56, "straining_the_adsorbate": 1.68, "between_its_periodic_images_without_the_slab": -0.01, "joining_the_two_in_those_shapes": -6.26}, "rVV10's_term_within_the_whole_eV": -1.76, "bader_charges_e": {"net_on_the_adsorbate's_atoms": 0.09, "at_its_closest_bonds_before_and_after": {"adsorbate Hf (which had bonds to 4 N)": [2.41, 2.27], "adsorbate N (which had bonds to 2 C and 1 Hf)": [-1.27, -1.18], "adsorbate H (which had bonds to 1 C)": [-0.03, -0.04], "surface Ru": [-0.06, -0.06]}}, "dipole_of_the_free_adsorbate_debye": 0.35, "work_function_clean_and_covered_eV": [5.15, 3.46], "d_band_centre_of_the_clean_site_from_the_fermi_level_eV": {"Ru": -1.58}, "other_relaxed_structures": [{"binding": "Its Hf is bonded to 1 Ru of the surface; 3 of its N are each bonded to 1 Ru of the surface; 1 of its H is bonded to 1 Ru of the surface.", "closest_bonds": ["adsorbate Hf (which had bonds to 4 N) to surface Ru, 2.87 Å", "adsorbate N (which had bonds to 2 C and 1 Hf) to surface Ru, 2.23 Å"], "energy_from_the_same_zero_eV": -3.89}], "structure": {"about": "In Å, from the slab's nearest atom, with z along the outward normal.", "cell_ang": [[13.485, 0.0, 0.0], [-6.743, 11.678, 0.0], [0.0, 0.0, 30.0]], "adsorbate": ["Hf 1.28 -3.90 2.52", "C 0.21 -0.40 4.09", "C 0.31 -0.87 2.64", "N 1.43 -1.75 2.30", "C 2.66 -1.07 2.69", "H 0.30 -1.26 4.76", "H 0.97 0.33 4.35", "H -0.77 0.06 4.24", "H 0.40 0.08 2.03", "H -0.62 -1.35 2.35", "H 3.55 -1.63 2.41", "H 2.74 -0.07 2.19", "H 2.70 -0.86 3.76", "C -0.34 -3.56 6.61", "C 0.25 -4.52 5.57", "N 1.14 -3.92 4.60", "C 2.31 -3.33 5.25", "H -0.90 -2.75 6.12", "H 0.43 -3.11 7.24", "H -1.03 -4.10 7.26", "H 0.78 -5.32 6.12", "H -0.57 -5.00 5.04", "H 2.07 -2.46 5.87", "H 3.04 -2.99 4.51", "H 2.82 -4.06 5.90", "C -2.10 -3.19 3.18", "C -1.90 -4.64 2.82", "N -0.55 -5.04 2.37", "C -0.44 -6.46 2.70", "H -2.11 -2.54 2.30", "H -1.35 -2.84 3.89", "H -3.09 -3.07 3.64", "H -2.16 -5.25 3.69", "H -2.67 -4.96 2.07", "H 0.52 -6.89 2.41", "H -1.24 -7.07 2.20", "H -0.59 -6.64 3.78", "C 3.22 -6.72 4.21", "C 3.19 -6.42 2.72", "N 3.14 -4.99 2.33", "C 4.40 -4.38 2.75", "H 3.17 -7.80 4.34", "H 2.37 -6.26 4.71", "H 4.14 -6.38 4.69", "H 2.35 -6.94 2.27", "H 4.10 -6.87 2.25", "H 5.26 -4.88 2.24", "H 4.58 -4.51 3.83", "H 4.45 -3.32 2.51"], "nearest_atoms_of_the_slab": ["Ru 0.00 0.00 0.00", "Ru -2.72 -4.70 -0.01", "Ru 2.75 0.00 -0.01", "Ru -1.34 -7.07 -0.01", "Ru 1.38 -2.26 0.14", "Ru 2.79 -4.75 0.15", "Ru -0.09 -4.74 0.19", "Ru 5.45 -4.70 0.00", "Ru 4.09 -7.07 -0.01", "Ru -1.36 -2.35 -0.01", "Ru 1.37 -7.07 -0.02", "Ru 4.10 -2.35 -0.02", "Ru -4.04 -2.35 0.00", "Ru 1.37 2.33 0.00", "Ru -4.04 -7.05 0.00", "Ru 2.71 -9.39 0.00", "Ru -2.70 -0.02 0.00", "Ru -5.38 -4.70 0.01", "Ru 0.03 -9.39 -0.01", "Ru 5.43 -0.03 -0.01", "Ru 6.78 -7.04 0.00", "Ru -1.33 2.31 0.01", "Ru 4.06 2.31 0.00", "Ru 6.77 -2.35 0.00"]}}, "as_the_other_functionals_relaxed_it": {"rev-vdW-DF2": {"lattice_longer_by_percent": 0.5, "binding": "Its Hf is bonded to 1 Ru of the surface; 3 of its N are each bonded to 1 Ru of the surface.", "bond_from_its_Hf_to_Ru_ang": 2.85}, "vdW-DF2": {"lattice_longer_by_percent": 3.6, "binding": "Its Hf is bonded to 1 Ru of the surface; 3 of its N are each bonded to 1 Ru of the surface.", "bond_from_its_Hf_to_Ru_ang": 3.02}}, "orbital_levels_from_the_vacuum_eV": {"about": "An empty level within 1.2 eV of the vacuum is left out.", "r²SCAN+rVV10": {"free_adsorbate": {"highest_filled": -4.68}}}, "runs_below": "They are those on the slab with its adsorbate, and any that ran out of memory. The references' had like inputs, and are left out with their warnings. The first steps were stopped after six on purpose, which the DFT code can call a failure.", "run_times": ["relaxations with a learned potential, and not DFT (149 atoms): 66 s on one shared H100.", "search for poses with the learned potential PET-MAD-S 1.6.0 and D3 (149 atoms): 2,785 s on 16 vCPUs (AMD EPYC).", "run in the DFT code that needed more memory, 6 runs: 77 to 175 s each on 8 vCPUs (AMD EPYC).", "r²SCAN+rVV10 first steps from several poses in the DFT code, 2 runs (149 atoms): 762 to 1,182 s each on 16 vCPUs (AMD EPYC).", "r²SCAN+rVV10 relaxation, 2 runs (149 atoms): 333 to 401 s each on 16 vCPUs (AMD EPYC).", "run in the DFT code that needed more memory: 622 s on 16 vCPUs (AMD EPYC).", "r²SCAN+rVV10 single point (149 atoms): 549 s on 32 vCPUs (AMD EPYC).", "r²SCAN+rVV10 single point (149 atoms): 750 s on 16 vCPUs (AMD EPYC).", "rev-vdW-DF2 relaxation (149 atoms): 1,415 s on 8 vCPUs (AMD EPYC).", "rev-vdW-DF2 single point (149 atoms): 154 s on 16 vCPUs (AMD EPYC).", "vdW-DF2 relaxation (149 atoms): 745 s on 16 vCPUs (AMD EPYC).", "vdW-DF2 single point (149 atoms): 141 s on 32 vCPUs (AMD EPYC)."]}